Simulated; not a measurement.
{"formula": "C19H11Cl2CuN3OS2", "space_group": "P-1", "property": "magnetic ground state among collinear orders", "method": {"name": "r²SCAN+rVV10", "program": "dft", "known_error": "On insulators without a U in our tests, it told rightly whether a magnet has a net moment or is an antiferromagnet in 124 of 135, missed measured ordered moments by 0.4 μB on average, and gave an order to 9 of 22 that really have none. Its competing phases and elements may have used any of our builds. Put on one zero, their energies agreed within 0.13 meV per atom in nine of ten, but about one magnetic run in fifty ended in another state."}, "notes": ["The moments are spins alone, and a site's is that within a sphere whose radius is about 0.4 of its atom's shortest bond.", "A label such as N1 counts that element's sites, in the structure's order.", "r²SCAN binds monovalent Cu in halides too weakly against divalent Cu and the metal, by 0.3 to 0.5 eV for each Cu atom in our tests against measurement. So it makes the real CuCl, CuBr and CuI unstable, and halides with less Cu too stable.", "Without a U, the gap in r²SCAN+rVV10 of a compound with moments on an open d shell can be several times too narrow."], "caution": "Some of these results are doubtful; see the notes after them.", "structure": {"cell": {"a": 7.851, "b": 10.949, "c": 11.181, "alpha": 110.51, "beta": 92.82, "gamma": 89.99}, "sites": [["Cu", "2i", 0.1008, 0.3734, 0.1002], ["C", "2i", 0.0659, 0.4058, 0.73], ["C", "2i", 0.0926, 0.6437, 0.2415], ["C", "2i", 0.09, 0.8804, 0.6628], ["C", "2i", 0.096, 0.8907, 0.0352], ["C", "2i", 0.1334, 0.7522, 0.5982], ["C", "2i", 0.1884, 0.3384, 0.6481], ["C", "2i", 0.2027, 0.9843, 0.6761], ["C", "2i", 0.2262, 0.7304, 0.8887], ["C", "2i", 0.232, 0.5971, 0.7994], ["C", "2i", 0.2427, 0.9558, 0.0307], ["C", "2i", 0.293, 0.7286, 0.5449], ["C", "2i", 0.3322, 0.6182, 0.1373], ["C", "2i", 0.3393, 0.4051, 0.644], ["C", "2i", 0.3424, 0.7496, 0.2015], ["C", "2i", 0.3629, 0.5365, 0.723], ["C", "2i", 0.3625, 0.9632, 0.6247], ["C", "2i", 0.3766, 0.6165, 0.464], ["C", "2i", 0.4032, 0.8349, 0.5605], ["C", "2i", 0.4727, 0.3393, 0.5634], ["O", "2i", 0.4532, 0.2063, 0.5042], ["N", "2i", 0.087, 0.5325, 0.7998], ["N", "2i", 0.0874, 0.7649, 0.9553], ["N", "2i", 0.1916, 0.5596, 0.1599], ["H", "2i", 0.0342, 0.1015, 0.2966], ["H", "2i", -0.0097, 0.9302, 0.0943], ["H", "2i", 0.0436, 0.6738, 0.5895], ["H", "2i", 0.1695, 0.2365, 0.59], ["H", "2i", 0.1672, 0.0836, 0.7291], ["H", "2i", 0.2766, 0.057, 0.0846], ["H", "2i", 0.3299, 0.5165, 0.4266], ["H", "2i", 0.4245, 0.5615, 0.0733], ["H", "2i", 0.4403, 0.8164, 0.1963], ["H", "2i", 0.4479, 0.0428, 0.6305], ["H", "2i", 0.4812, 0.5894, 0.7255], ["S", "2i", 0.1695, 0.8002, 0.2924], ["S", "2i", 0.3734, 0.8542, 0.9227], ["Cl", "2i", 0.2441, 0.2933, 0.2578], ["Cl", "2i", 0.2702, 0.2914, 0.9371]], "relaxed_in": "r²SCAN+rVV10", "starting_structure": "a measured one from the Crystallography Open Database"}, "values": {"magnetic_order": "antiferromagnetic", "kind_of_order_is_decided_in_this_method": false, "net_moment_μB_per_formula_unit": 0.0, "site_moments_μB": {"Cu": [0.65, -0.65], "N1": [0.06, -0.06], "N2": [0.05, -0.05], "N3": [0.05, -0.05], "Cl2": [0.07, -0.07]}, "list_of_orders": [{"order": "spins opposed in all of the Cu–Cu pairs at 4.38 Å, all at 7.60 Å, none at 7.82 Å and all at 8.61 Å", "energy_meV_per_magnetic_atom": -0.2}, {"order": "spins opposed in all of the Cu–Cu pairs at 4.38 Å, all at 7.60 Å, none at 7.82 Å and none at 8.61 Å", "energy_meV_per_magnetic_atom": -0.2}, {"order": "spins opposed in all of the Cu–Cu pairs at 4.38 Å, none at 7.60 Å, none at 7.82 Å and none at 8.61 Å", "energy_meV_per_magnetic_atom": -0.2}, {"order": "spins opposed in all of the Cu–Cu pairs at 4.38 Å, none at 7.60 Å, none at 7.82 Å and all at 8.61 Å", "energy_meV_per_magnetic_atom": -0.2}, {"order": "the ground state's order (spins opposed in all of the Cu–Cu pairs at 4.38 Å, all at 7.60 Å, all at 7.82 Å and all at 8.61 Å)", "energy_meV_per_magnetic_atom": -0.1}, {"order": "parallel spins", "energy_meV_per_magnetic_atom": 0}]}, "ground_state": {"method": "r²SCAN+rVV10", "program": "dft", "energy_above_hull_meV_per_atom": 285}, "notes_on_the_results": {"notes": ["By their coarse meshes of k-points, the list's energies can be several meV off.", "The lowest orders that were compared lie within 1 meV per magnetic atom of each other, so in this method the crystal would order only below about 10 K, if at all, unless other pairs of spins couple more strongly.", "Its volume ends 5% smaller than in the measured structure from which it began. The calculation leaves out thermal and zero-point expansion.", "The magnetic order is undecided, since the lowest states are too close to rank with confidence. One of them has a net moment of 1.0 μB per formula unit, and the values are for another. Spins are opposed in all of the Cu–Cu pairs at 4.38 Å. The spins form alternating (0 1 −1) layers, 4.1 to 5.0 Å apart.", "This is the lowest state found from 17 collinear starts. The list's distances and energies, per Cu, are from rougher runs with fewer k-points, on the structure relaxed from parallel spins. With the full k-points, and relaxed only where that promised a gain, this state lies 0.3 meV per Cu below parallel spins. Relaxing this order promised next to no gain, so its structure is the one to which the parallel start relaxed. The order that is lowest in the list has no final run to set against this one, so the pattern of the opposed spins is in doubt. The list leaves out further states, from −0.1 up."]}}